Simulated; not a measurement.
{"formula": "NaGaGe", "space_group": "P6_3/mmc", "property": "relaxed structure and formation energy", "method": {"name": "r²SCAN", "program": "dft", "known_error": "On alloys and other crystals with few anions or none in our tests, it missed measured formation enthalpies by 0.05 eV per atom and volumes by 1.5% on average. Its competing phases and elements may have used any of our builds. Put on one zero, their energies agreed within 0.13 meV per atom in nine of ten, but about one magnetic run in fifty ended in another state."}, "notes": ["A learned potential took the relaxation's first steps, and DFT finished it. No distortion of lower symmetry was looked for, except any that an order of spins or orbitals brings, so the crystal may be unstable against one.", "The hull is built from a list of measured and predicted phases of these elements, in the same method. Most of those were relaxed by a learned potential and then loosely by DFT, which in a few left the potential's cell as it was.", "The formation energy is relative to bcc Na, α-Ga and diamond Ge."], "caution": "Some of these results are doubtful; see the notes after them.", "values": {"formation_energy_eV_per_atom": -0.216, "energy_above_hull_meV_per_atom": 6, "cohesive_energy_eV_per_atom": 2.81, "band_gap_eV": 0.51, "gap_is_direct": false, "least_direct_gap_eV": 0.8, "density_g_per_cm3": 3.91, "volume_Å3_per_atom": 23.41, "magnetic_order": "none", "dimensions_of_bonding": 3, "is_polar": false, "nearest_neighbours_Å": {"Ga–Ge": 2.4, "Na–Ga": 3.35}, "neighbours": {"Na": "6 Ga at 3.35 Å and 6 Ge at 3.35 Å", "Ga": "3 Ge at 2.40 Å and 6 Na at 3.35 Å", "Ge": "3 Ga at 2.40 Å and 6 Na at 3.35 Å"}, "lowest_mixture_of_other_formulas": [{"formula": "NaGaGe2", "space_group": "P2_12_12_1", "share_of_atoms": 0.467, "formation_energy_eV_per_atom": -0.189, "structure_is_from": "our own calculations"}, {"formula": "Na7Ga13", "space_group": "R-3m", "share_of_atoms": 0.333, "formation_energy_eV_per_atom": -0.23}, {"formula": "NaGe", "space_group": "P2_1/c", "share_of_atoms": 0.2, "formation_energy_eV_per_atom": -0.212, "structure_is_from": "the Materials Project"}], "energy_above_that_mixture_meV_per_atom": -9}, "structure": {"cell": {"a": 4.163, "c": 9.358}, "sites": [["Na", "2a", 0, 0, 0], ["Ga", "2c", "1/3", "2/3", 0.25], ["Ge", "2d", "1/3", "2/3", 0.75]], "relaxed_in": "r²SCAN", "before_relaxation": {"source": "a calculated one from the Alexandria database", "space_group": "P6_3/mmc", "cell": {"a": 4.218, "c": 9.376}, "sites": [["Na", "2a", 0, 0, 0], ["Ga", "2c", "1/3", "2/3", 0.25], ["Ge", "2d", "1/3", "2/3", 0.75]]}}, "notes_on_the_results": {"notes": ["With a gap as narrow as this crystal's, r²SCAN can put the wrong valley lowest, as it does in Ge.", "The crystal lies 6 meV per atom above another structure of this formula, one from Alexandria in space group Pnma. That structure has a formation energy of −0.222 eV per atom and 20.2 Å³ per atom, and is listed with 12 atoms in its primitive cell. On its own mesh of k-points, that structure's gap is zero in r²SCAN.", "No moments survive from a start with parallel spins.", "The band gap is indirect, from Γ to a point near k = (0.5, 0, 0.22). The least direct gap lies at a point near k = (0.5, 0, 0.17). Here k is in the reciprocal axes of the conventional cell.", "At its size, the gap in r²SCAN is typically 20 to 40% too narrow, by our tests, and can be under half the real one."]}, "run_times": {"relaxation_and_ground_state": ["The learned potential PET-MAD, first guess at the structure, which DFT may not use (6 atoms): 11 s on 4 vCPUs (Intel Xeon).", "r²SCAN single point (6 atoms, 108 k-points, spin-polarised): 7 s on 4 vCPUs (Intel Xeon).", "r²SCAN relaxation, 2 runs (6 atoms, 5 steps): 13 s (196 k-points) and 16 s (324 k-points) on 4 vCPUs (Intel Xeon).", "r²SCAN single point with band energies, 4 runs (6 atoms, 256 k-points): from 9 s (bands at 54 k-points) to 13 s (bands at 69 k-points) on 4 vCPUs (Intel Xeon), summing to 44 s.", "Together these used 6.1 vCPU-minutes."]}}